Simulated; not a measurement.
{"formula": "V2NiRu", "space_group": "P4/mmm", "property": "altermagnetism and spin splitting", "method": {"name": "r²SCAN", "program": "dft", "known_error": "Its classing of a given order agreed with a second analysis for all 137 antiferromagnets in our tests, so it is as sure as the calculated order and structure."}, "caution": "The crystal's structure or ground state is in some doubt; see the notes after the results.", "structure": {"cell": {"a": 3.786, "c": 3.512}, "sites": [["V", "2e", 0, 0.5, 0.5], ["Ni", "1a", 0, 0, 0], ["Ru", "1c", 0.5, 0.5, 0]], "relaxed_in": "r²SCAN", "starting_structure": "a calculated one from the Alexandria database"}, "values": {"is_altermagnet": false, "largest_spin_moment_within_a_sphere_μB": 0.55}, "ground_state": {"method": "r²SCAN", "program": "dft", "energy_above_hull_meV_per_atom": 107, "magnetic_order": "antiferromagnetic"}, "notes_on_the_results": {"notes": ["In the calculated order, spins are opposed in half of the V–V pairs at 2.68 Å and in none at 3.51 Å. The real crystal's pattern can be another.", "It isn't an altermagnet, since a translation takes one spin's atoms to the other's, which makes the two spins' bands the same at every k-point. None of the orders that were searched is one.", "The remaining notes are on the crystal's structure and ground state.", "DFT often gives a metal weak moments that the real one lacks, so this one's may not be real."]}}